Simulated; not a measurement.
{"formula": "Pd7Au3In", "space_group": "P1", "property": "plasma frequency and Fermi velocity", "method": {"name": "r²SCAN", "program": "The DFT code and BoltzTraP2 26.3.1", "known_error": "In our tests on 28 metals, its plasma frequencies missed the measured ones by 13% in the median and were mostly too high, most of all in the magnets Fe and FeSn, at 1.7 and 2.6 times the measured."}, "notes": ["BoltzTraP2 interpolated the bands from 13051 irreducible k-points. The sums over the Fermi surface are at 300 K, without spin–orbit coupling. The plasma frequency is Drude's, unscreened. All electrons are taken to have one mean free path λ, which isn't calculated. Correlations that make electrons heavier are left out."], "structure": {"cell": {"a": 4.885, "b": 4.918, "c": 7.465, "alpha": 89.98, "beta": 95.97, "gamma": 99.77}, "sites": [["Pd", "1a", 0, 0, 0], ["Pd", "1a", 0.0852, 0.1823, 0.3657], ["Pd", "1a", 0.268, 0.5444, 0.0923], ["Pd", "1a", 0.3572, 0.727, 0.4587], ["Pd", "1a", 0.6264, 0.2733, 0.5472], ["Pd", "1a", 0.7231, 0.4553, 0.9109], ["Pd", "1a", 0.9045, 0.818, 0.6371], ["Au", "1a", 0.4589, 0.9095, 0.8199], ["Au", "1a", 0.539, 0.0916, 0.1856], ["Au", "1a", 0.817, 0.6374, 0.2761], ["In", "1a", 0.167, 0.3622, 0.7261]], "relaxed_in": "r²SCAN", "starting_structure": "a calculated one from the Alexandria database"}, "values": {"plasma_frequency_eV": 4.83, "rms_fermi_velocity_1e5_m_per_s": 6.1, "resistivity_times_mean_free_path_1e-16_ohm_m2": 13.7, "lowest_plasma_frequency_eV": 4.18, "highest_plasma_frequency_eV": 5.15, "resistivity_times_mean_free_path_along_best_axis_1e-16_ohm_m2": 12.6, "resistivity_times_mean_free_path_along_worst_axis_1e-16_ohm_m2": 16.2}, "ground_state": {"method": "r²SCAN", "program": "dft", "energy_above_hull_meV_per_atom": 6, "magnetic_order": "none"}, "notes_on_the_results": {"notes": ["The plasma frequency is 5.15 eV at 23° from the normal to the bc plane, 5.08 at 12° from [10−1] and 4.18 at 16° from b, with a root mean square of 4.83. On their own k-mesh, these sums have 0.38 states per eV and atom at the Fermi level.", "The resistivity times λ is 12.6 × 10⁻¹⁶ Ω m² at 14° from [111], 12.8 at 19° from a and 16.2 at 17° from b, with a harmonic mean of 13.7."]}, "run_times": {"this_property": ["r²SCAN single point with band energies, 29 runs (11 atoms, 280 k-points): from 33 s (bands at 226 k-points) to 2.7 min (bands at 870 k-points) on 16 vCPUs, summing to 34 min.", "BoltzTraP2, band interpolation and Boltzmann transport, 3 runs (11 atoms): from 12 s (9 bands, 226 irreducible k-points) to 25 s (10 bands, 1,711 irreducible k-points) on 4 vCPUs (Intel Xeon), summing to 50 s.", "BoltzTraP2, band interpolation and Boltzmann transport, 2 runs (11 atoms, 10 bands): 65 s (4,642 irreducible k-points) and 9.7 min (13,051 irreducible k-points) on 32 vCPUs.", "Together these used 15 vCPU-hours."]}}